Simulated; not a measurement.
{"formula": "MgAl2O4", "space_group": "Fd-3m", "property": "the elastic constants, and the bulk, shear and Young's moduli", "method": {"name": "small strains, starting from the crystal as relaxed in r²SCAN", "program": "our DFT code", "run_in": "r²SCAN", "as_run": ["Our DFT code strained the relaxed crystal, in r²SCAN."], "in_general": "The cell is strained slightly along each independent direction, its atoms are relaxed, and the elastic constants are read from the stresses, in the ground state's own method and magnetic order. The moduli are Hill's means for a dense polycrystal at 0 K. They say how a perfect crystal gives at first, and nothing of when it yields or breaks. Our DFT code, VASP or ABINIT gives the forces and stresses, and our own scripts fit the constants to them. Outside our DFT code they also relax the atoms, and they correct VASP's stress for its cutoff."}, "notes": ["Our DFT code strained the relaxed crystal, in r²SCAN."], "values": {"bulk_modulus_in_GPa": 201, "shear_modulus_in_GPa": 107, "Young's_modulus_in_GPa": 272}, "structure": {"origin_choice": 2, "cell": {"a": 8.084}, "sites": [["Mg", "8a", 0.125, 0.125, 0.125], ["Al", "16d", 0.5, 0.5, 0.5], ["O", "32e", 0.2636, 0.2636, 0.2636]], "relaxed_in": "r²SCAN", "starting_structure": "a measured one from the Crystallography Open Database"}, "notes_on_the_results": {"notes": ["Elastic constants in GPa (atoms relaxed under strains of about 1%): C₁₁ = 283, C₁₂ = 159, C₄₄ = 154.", "A polycrystal, by Hill's mean: bulk modulus 201 GPa, shear modulus 107 GPa, Young's modulus 272 GPa, Poisson's ratio 0.27."]}, "run_times": {"this_calculation": ["Our DFT code, r²SCAN relaxation in a fixed cell for the elastic constants, 3 runs (14 atoms, 5×5×5 k-mesh): from 3 s (1 step) to 23 s (5 steps) on 4 vCPUs (Intel Xeon), summing to 45 s."]}}